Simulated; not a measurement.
{"property": "migration barrier of a dopant or an impurity", "host": "SnO", "host_structure": "tetragonal", "guest": "Na", "defect": "interstitial Na", "charge": 1, "unpaired_electrons": 0, "choice_of_charge": "Only this charge was tried. It needn't be the stable one at a given Fermi level.", "definition": "The highest point of the lowest path that was found on which the guest can travel without end in at least one direction, counted from the defect's lowest form (a form is a relaxed local minimum), at a fixed charge and spin. As for diffusion in equilibrium, the path needn't pass through that form, though a guest that starts there has to get out of it first. The guest may take a host atom's site while that atom stays beside it (within 3.3 Å for the lowest form, unless the path has a lower one, and about 4.7 Å on the way, or 0.3 Å more in the larger cell). It leaves out the energy to form the defect, and any trapping at others.", "method": "Plane-wave PAW DFT in our DFT code, on the host's r²SCAN lattice, with the supercell fixed and all atoms free. Forms were relaxed from many starts and joined by climbing-image elastic bands, in r²SCAN at 420 eV, in 64 sites with one mean-value k-point. The search then went on from its low forms and hops in 216 sites with one mean-value k-point. In all it took 68 relaxations and 30 bands in r²SCAN. r²SCAN's barrier is from single points on the deciding structures, at 520 eV with 2×2×2 k-points. HSE06's adds to each of those the change from r²SCAN to HSE06 in the 64-site cell, where both relaxed the forms and the bands. HSE06 had no search of its own. The barrier has no spin polarisation. Single points at 420 eV, with the searches' k-points, then tested the lowest form and the highest saddle against r²SCAN's triplet and, if that lay under 2.5 eV above, against a start with opposite spins. Warnings about magnetism can come from those. A charged cell has a uniform background, and no correction, which would nearly cancel in a barrier. There is no zero-point, thermal, spin–orbit or added dispersion term.", "known_errors": "Against measured barriers of interstitials, r²SCAN missed 13 in covalent semiconductors, mostly silicon, by 0.11 eV on average (at worst 0.75 too low); 5 of H, Li and He in TiO₂, SnO₂ and In₂O₃ by 0.42 eV on average (at worst 1.15 too low); and 10 loosely measured ones, most in nitrides, by 0.43 eV on average (at worst 1.15 too low). HSE06 did about as well. None was of a halogen or in HfO₂, ZrO₂ or Al₂O₃, and a measured barrier can include trapping or be along a harder direction. The search can miss a lower form or path. A second one, with other random starts and twice the effort, moved 3 of 97 barriers by over 0.1 eV. VASP, on the same structures, came within 0.02 eV of 18 r²SCAN barriers of closed-shell defects in hosts with a gap, on average, and 0.11 at worst.", "migration_barrier_eV": {"r2SCAN": 0.56, "HSE06": 0.5}, "r2SCAN_barrier_is_for_travel": "within the (0 0 1) plane", "directions": {"about": "These are r²SCAN's as relaxed, and those by extent count from form A. Directions and planes are in the conventional cell, and stand for their equivalents, which together may span more dimensions than one path does. All but the lowest had a lighter search, and so are upper bounds.", "r2SCAN_barriers_by_extent_of_travel_eV": {"within the (0 0 1) plane": 0.56, "in all three dimensions": 1.32}}, "path": {"about": "Structures and energies here are r²SCAN's as relaxed, before the final single points, and energies count from form A. A letter stands for all of a form's copies by symmetry, and a hop may be taken either way. Up to five of the lowest forms are listed, with those on the path. Other atoms than those named may lie well off their sites.", "forms": {"A": {"r2SCAN_energy_eV": 0.0, "is": "Na between the sites. Nearest to the guest are 4 O at 2.43 Å and 6 Sn at 2.77 to 2.87 Å."}, "B": {"r2SCAN_energy_eV": 0.43, "is": "Na between the sites. Nearest to the guest are 2 O at 2.39 to 2.40 Å and 4 Sn at 2.73 Å."}}, "hops": [{"hop": 1, "between": ["A", "B"], "largest_moves": "Na by 2.2 Å", "r2SCAN_energies_along_it_eV": [0.0, 0.06, 0.32, 0.56, 0.52, 0.43], "is_the_highest": true}], "a_sequence_of_hops_that_repeats": [1, 1], "at_the_highest_saddle": "Nearest to the guest are 1 O at 2.22 Å and 3 Sn at 2.67 to 2.69 Å."}, "r2SCAN_as_relaxed_by_sites_in_the_supercell_eV": {"64": 0.57, "216": 0.56, "64, for the larger cell's form and saddle": 0.57}, "structures": {"about": "The cells are the host's r²SCAN ones. The atoms are those within 4.5 Å of the guest, in Å from it, as r²SCAN relaxed them. The saddle needn't lie beside the lowest form.", "space_group": "P4/nmm (129)", "conventional_cell_ang": [[3.808, 0.0, 0.0], [0.0, 3.808, 0.0], [0.0, 0.0, 4.94]], "supercell_ang": [[-11.423, 11.423, 0.0], [-11.423, -11.423, 0.0], [11.423, 0.0, 14.819]], "lowest_form": ["Na 0.00 0.00 0.00", "O -0.01 1.89 -1.52", "O -1.89 -0.01 -1.52", "O 1.89 0.01 -1.52", "O 0.01 -1.89 -1.52", "Sn 0.00 0.00 2.77", "Sn 0.00 0.00 -2.79", "Sn 2.01 -2.01 -0.41", "Sn 2.01 2.01 -0.41", "Sn -2.01 -2.01 -0.40", "Sn -2.01 2.01 -0.40", "O 1.92 0.00 3.76", "O 0.00 -1.92 3.76", "O 0.00 1.92 3.76", "O -1.92 0.00 3.76", "Sn 0.00 3.76 2.46", "Sn 3.76 0.00 2.46", "Sn -3.76 0.00 2.46", "Sn 0.00 -3.76 2.46"], "highest_saddle": ["Na 0.00 0.00 0.00", "O 0.70 0.00 2.10", "Sn -1.50 0.00 -2.21", "Sn 0.75 -2.28 1.20", "Sn 0.75 2.28 1.21", "Sn 2.48 0.00 -1.89", "O 0.54 0.00 -3.13", "O -1.13 -2.02 2.27", "O -1.13 2.03 2.27", "Sn -1.12 0.00 3.34", "O -2.95 0.00 2.16", "Sn -3.04 -1.91 1.01", "Sn -3.04 1.91 1.01", "O -1.38 -1.93 -3.18", "O -1.38 1.93 -3.18", "O 2.54 -2.06 2.34", "O 2.54 2.06 2.34", "Sn 2.49 0.00 3.35", "O 2.49 -1.88 -3.00", "O 2.50 1.89 -3.00", "Sn -1.33 -3.76 -1.86", "Sn -1.33 3.77 -1.86"]}, "warnings_in_any_run_including_those_set_aside": {"cutoff_below_recommended": "The cutoff of 420 eV is below the recommended 500 eV.", "neb_end_point": "The last end point has a residual force of 0.0547 eV/Å, so the barrier from this end point is underestimated.", "lost_moment": "An atom or the cell lost its initial magnetic moment."}, "run_times": ["a first look at one charge, with several r²SCAN relaxations side by side, in our DFT code (65 atoms): 159 s on 16 vCPUs (AMD EPYC).", "a stretch of the search, which is many r²SCAN relaxations and elastic bands, in our DFT code, 2 runs (65 to 217 atoms): 3,003 to 3,428 s each on 16 vCPUs (AMD EPYC).", "r²SCAN single point, in our DFT code, 2 runs (65 atoms): 21 to 22 s each on 16 vCPUs (AMD EPYC, Intel Xeon).", "r²SCAN single point, at the higher cutoff and on the finer mesh, in our DFT code, 2 runs (217 atoms): 322 to 370 s each on 16 vCPUs (AMD EPYC).", "relaxations in r²SCAN and then in HSE06, in our DFT code (65 atoms): 69 s on 16 vCPUs (AMD EPYC).", "elastic bands in r²SCAN and then in HSE06, with their ends' relaxations, in our DFT code (65 atoms): 312 s on 16 vCPUs (AMD EPYC).", "HSE06 single point, in our DFT code (65 atoms): 56 s on 16 vCPUs (AMD EPYC).", "r²SCAN single points that test a closed shell against spin-polarised states, in our DFT code (217 atoms): 601 s on 16 vCPUs (AMD EPYC).", "r²SCAN and HSE06 single points that test a closed shell against spin-polarised states, in our DFT code, 2 runs (65 atoms): 362 to 434 s each on 16 vCPUs (AMD EPYC)."]}